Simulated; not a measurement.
{"formula": "IrTe2Br", "space_group": "R3m", "property": "orbital make-up of the electronic states", "method": {"name": "r²SCAN+rVV10, with Löwdin's projections of the states", "program": "our DFT code", "known_error": "In our tests on 61 crystals, our DFT code and VASP agreed within 0.05 eV on a centre and 1 point on a share nine times in ten, but another choice of orbitals often changes a share by 10 to 60% of itself, and typically moves a centre by 0.1 eV, or by 0.3 for an early metal's d and 0.7 for a metal's p."}, "notes": ["Our DFT code projects the states on free atoms' orbitals, made orthogonal by Löwdin's method, and our own script averages over energy, so counts and shares are approximate.", "A shell's centre is the mean energy of the middle 80% of its filled states, over all its element's atoms, and its marks are the means around their 10% and 90% points. Its count includes its share of the bonds, so a formally empty shell has one too.", "Energies are from the valence-band top, and states are counted down to −12 eV, or −17 for Te 5s, Te 5p and Br 4p. A shell may have gaps between its marks, so its centre is a mean and needn't be a level. Weight in a distant band can pull a mark far out, and the centre too.", "The shares of the highest filled and the lowest empty state are means over any states that are degenerate with them. Those within 0.3 eV can differ, since a flatter band nearby can outweigh that state.", "The rest of the states lies in shells that aren't named, such as most elements' outer s, or in no orbital, as between the atoms. Most metals' empty p shells aren't projected on, so their neighbours' counts and shares take in part of that weight.", "These states are calculated without spin–orbit coupling, which would split Br 4p, Ir 5d and Te 5p, and could mix or swap the make-up of the band edges.", "The remaining notes are on the crystal's structure and ground state.", "With spin–orbit coupling a gap in r²SCAN+rVV10 is usually too narrow, so it needn't be nearer the real one than the gap without."], "caution": "The crystal's structure or ground state is in some doubt; see the notes after the results.", "values": {"filled_shells": {"Ir 5d": {"electrons_per_atom": 8.0, "centre_eV": -2.98, "lower_mark_eV": -5.4, "upper_mark_eV": -1.3}, "Te 5s": {"electrons_per_atom": 1.8, "centre_eV": -11.74, "lower_mark_eV": -13.7, "upper_mark_eV": -7.3}, "Te 5p": {"electrons_per_atom": 3.9, "centre_eV": -3.74, "lower_mark_eV": -6.5, "upper_mark_eV": -0.7}, "Br 4p": {"electrons_per_atom": 5.3, "centre_eV": -2.85, "lower_mark_eV": -5.5, "upper_mark_eV": -1.8}}, "shares_within_0.3_eV_of_the_valence_band_top_percent": {"Te 5p": 75, "Ir 5d": 14, "Br 4p": 7, "the rest": 4}, "shares_within_0.3_eV_of_the_conduction_band_bottom_percent": {"Ir 5d": 36, "Te 5p": 31, "Br 4p": 20, "Te 5s": 11, "the rest": 3}, "shares_of_the_highest_filled_state_percent": {"Te 5p": 85, "Br 4p": 11, "the rest": 3}, "shares_of_the_lowest_empty_state_percent": {"Ir 5d": 37, "Br 4p": 23, "Te 5p": 22, "Te 5s": 14, "the rest": 3}}, "structure": {"cell": {"a": 4.047, "c": 25.464}, "sites": [["Ir", "3a", 0, 0, 0], ["Te", "3a", 0, 0, 0.3767], ["Te", "3a", 0, 0, 0.611], ["Br", "3a", 0, 0, 0.4771]], "relaxed_in": "r²SCAN+rVV10", "starting_structure": "a calculated one from the Alexandria database"}, "ground_state": {"method": "r²SCAN+rVV10", "program": "our DFT code", "energy_above_hull_meV_per_atom": 81, "magnetic_order": "none"}, "notes_on_the_results": {"notes": ["The remaining notes are on the crystal's structure and ground state.", "In r²SCAN+rVV10, a gap as narrow as this crystal's is often half the real one, or less."]}, "run_times": {"this_property": ["Our DFT code, r²SCAN+rVV10 single point with density of states (4 atoms, 9×9×9 k-mesh, 16×16×16 k-mesh for the density of states): 28 s on 16 vCPUs (Intel Xeon)."]}}